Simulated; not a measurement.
{"film": "amorphous In–Ga–Zn oxide (In:Ga:Zn = 5:1:3)", "defect": "one H in an oxygen vacancy", "method": "Plane-wave PAW DFT in VASP 6.6.1, with the potentials In_d, Ga_d_GW, Zn, O and H, at 450 eV, in a periodic amorphous cell of about 72 metal atoms, made self-consistent at the one k-point (¼, ¼, ¼). Each run begins with a rough one in PBEsol, which in a charged cell gives a BRMIX warning, as it starts from neutral atoms. Every run is a single point at a structure that r²SCAN relaxed in our DFT code, in a cell that a learned potential had quenched. A defect's structure is a minimum from a search about one site. It needn't be the lowest there, nor its charge the stable one. The cell has one defect for about 100 O, and a uniform background cancels any charge. Its O are matched to the perfect film's by the least movement, which also names any vacant site, and a distance from the defect is from the nearest of that site and its H. r²SCAN and LAK are meta-GGAs, and HSE06 is a screened hybrid. A shift is a core electron's binding energy, as XPS sees it, less its element's mean in the perfect cell. An initial-state shift has no hole, and is that of the depth of r²SCAN's 1s level, for the metals too. A shift with the hole comes from the cost in total energy of taking an electron from one atom's O 1s, In 3d, Ga 2p or Zn 2p shell and out of the cell, while the valence electrons relax, without spin, and the atoms and the other core electrons are held. That cost less the 1s level's depth is set against its mean over eight O, or two atoms of that metal, drawn at random from the perfect cell, and the difference is added to the initial-state shift. A defect's cell is aligned with the perfect one on the levels of the half of the atoms that lie furthest from the defect. The atoms described are any hydroxyl's O, the nearest metal to any H on metal and, where electrons are trapped, the nearby metal or pair of metals whose spheres gain most s electrons in r²SCAN. Beside an H, those must also match the metals that hold the electrons in our DFT code. If that leaves no O or no metal, the most changed one is added, which is that within 4 Å whose 1s level the defect moves most, up or down. In, Ga and Zn count as bonded to O within 2.65, 2.35 and 2.5 Å, and to H within 2.45, 2.2 and 2.25, and H to O within 1.3.", "film's_making": "The film is modelled by 6 cubic, periodic and stoichiometric cells of 168 atoms, with no surface and no hydrogen of their own. A learned potential cooled each from a melt, at 10 K/ps from 1,900 to 700 K, at no pressure. 2 more of this film's cells were dropped for beginning to crystallise. r²SCAN relaxed the cells to zero pressure, though a cube keeps a shear stress of about 1 GPa, and aged them: it put a vacancy (neutral, and +2) or a proton at each O, or a hydride beside each metal atom, relaxed, undid that and relaxed again, and kept any form that was over 0.04 eV lower with no O–O or metal–metal bond. A wider search can still find lower ones. A sputtered or ALD film isn't made so, and its structure may differ.", "known_errors": "An initial-state shift can have the wrong sign beside a defect: in our first 450 or so defects, r²SCAN's hole added 0.4 to 1.0 eV at a hydroxyl, and took 0.3 to 1.0 eV from a metal with trapped electrons, 0.2 ± 0.1 from a hydride's metal and 0.1 ± 0.2 from an O beside a vacancy. Beside a charged defect that was alone, with no free carriers, the shifts would be roughly 0.2 eV higher for each positive charge and lower for each negative one, which can be 100% of them, and that isn't added. The few drawn atoms leave the zero of the shifts with a hole unsure by about 0.04 eV, or 8% of a shift of 0.5 eV. In five defects' cells, a cutoff of 600 eV or four k-points moved r²SCAN's shifts by at most 0.01 eV, or 2% of their mean size. Between gases, such shifts were within about 5% of those of PySCF with all electrons, though each metal had only two or three gases. No larger cell was tried, and no second code has repeated a film.", "lab_check": "Against hydroxyls' measured O 1s shifts in eight crystalline hydroxides and oxyhydroxides, r²SCAN's were 14% (0.16 eV) off on average, mostly too small, which passes our bar of 25%. LAK's and HSE06's were 12% off. In amorphous InGaZnO₄, ZnGa₂O₄ and ZnAl₂O₄, seven separations of O 1s from a metal's line, less the same in that metal's own oxide, were 92% (0.23 eV) off in r²SCAN, which misses that bar, though the sources themselves scatter by 0.1 to 0.3 eV. The shifts of metal–metal bonds in GaSe and InSe had the right sign and were 33% too small, but are too few for a test. No shift at a vacancy or a hydride was checked.", "series": "XPS shifts: single H atoms in oxygen vacancies in amorphous In–Ga–Zn oxide (In:Ga:Zn = 5:1:3)", "cell": {"name": "cell 1, site 108, from a later search", "atoms_with_no_defect": "In40 Ga8 Zn24 O96", "side_Å": 12.89, "film's_density_g/cm³": 6.31}, "charge": "−1", "hydrogen_is": "H on metal", "metals_about_the_vacant_site_in_the_perfect_film": "In2GaZn", "atoms_within_4_Å_of_the_defect_or_described_below,_by_their_numbers_in_this_cell,_xyz_in_Å": "the vacant site: 0.26 -0.69 -1.32; H 167: 0.00 0.00 0.00; Zn 62: -0.01 1.42 -0.87; Ga 41: -0.72 -1.97 -2.21; In 29: 1.76 -0.67 -2.76; In 26: 0.60 -1.98 0.38; O 80: -1.22 -1.70 1.59; O 89: 1.81 1.43 -1.87; O 141: 2.02 -1.00 1.63; O 154: -0.05 -3.48 -1.23; O 153: -2.42 -1.76 -1.23; O 104: -2.08 2.07 -0.46; O 137: 2.51 -2.60 -0.54; O 143: -0.78 1.71 -2.93; O 77: 0.44 3.06 0.16; Zn 60: -0.85 -0.46 3.06; Ga 40: -2.75 -1.62 0.57; O 90: -1.04 -2.03 -4.01; O 147: 1.03 0.42 -4.50; O 159: 2.06 -2.77 -3.46; O 112: 0.15 1.15 3.29; In 31: -1.16 0.14 -4.46; Zn 58: 3.42 -1.03 0.33; Zn 55: 1.85 -3.95 -1.94; In 10: 0.90 2.85 2.36; Zn 50: -3.64 1.35 0.14; O 133: -3.06 -0.18 -3.46", "about_this_form": ["A wider search in r²SCAN has since found a lower form at this site and charge.", "In r²SCAN this form's highest filled level lies over the conduction edge or within 0.3 eV of it, so in a larger cell the band may take its electrons.", "Its H is bonded as at charge +1, and metals nearby trap the two further electrons. Except in Ga-rich films with no In, such forms nearly always lie over their site's form at +1 in HSE06, even with the Fermi level at the conduction edge."], "atoms": [{"line": "O 1s of atom 159", "is": "the most changed O within 4 Å", "neighbours_(and_how_many_O_each_metal_has)": "Ga at 1.79 Å (4 O), Zn at 1.94 Å (4 O), In at 2.23 Å (4 O)", "from_the_defect_Å": 3.48, "in_the_perfect_film": "Ga at 1.82 Å (4 O), Zn at 1.97 Å (4 O), In at 2.16 Å (6 O)", "moved_from_there_Å": 0.33, "initial-state_shift_in_r²SCAN_eV": -0.39, "of_which_the_change_from_the_perfect_film_eV": -0.41, "shift_with_the_hole_eV": {"r²SCAN": -0.33, "LAK": -0.34, "HSE06": -0.39}}, {"line": "Zn 2p of atom 62", "is": "the nearest metal to an H on metal", "neighbours": "O at 1.99, 2.07, 2.21 and 2.22 Å; H at 1.67 Å; nearest metal Zn at 3.06 Å", "from_the_defect_Å": 1.67, "in_the_perfect_film": "O at 2.01, 2.06, 2.10, 2.14 and 2.21 Å; nearest metal Zn at 2.96 Å", "moved_from_there_Å": 0.22, "initial-state_shift_in_r²SCAN_eV": -0.02, "of_which_the_change_from_the_perfect_film_eV": -0.06, "shift_with_the_hole_eV": {"r²SCAN": -0.32, "LAK": -0.33, "HSE06": -0.36}}, {"line": "In 3d of atom 29", "is": "a metal with a share of the trapped electrons", "neighbours": "O at 2.16, 2.18, 2.23 and 2.28 Å; nearest metal Ga at 2.86 Å", "from_the_defect_Å": 2.08, "in_the_perfect_film": "O at 2.16, 2.16, 2.17, 2.20, 2.28 and 2.40 Å; nearest metal In at 3.21 Å", "moved_from_there_Å": 0.46, "s_electrons_gained_in_r²SCAN": 0.13, "initial-state_shift_in_r²SCAN_eV": 0.11, "of_which_the_change_from_the_perfect_film_eV": -0.09, "shift_with_the_hole_eV": {"r²SCAN": -0.56, "LAK": -0.56, "HSE06": -0.64}}, {"line": "Ga 2p of atom 41", "is": "a metal with a share of the trapped electrons", "neighbours": "O at 1.84, 1.92 and 1.98 Å; nearest metal In at 2.86 Å", "from_the_defect_Å": 1.84, "in_the_perfect_film": "O at 1.80, 1.88, 1.88 and 1.92 Å; nearest metal In at 2.91 Å", "moved_from_there_Å": 0.24, "s_electrons_gained_in_r²SCAN": 0.09, "initial-state_shift_in_r²SCAN_eV": 0.25, "of_which_the_change_from_the_perfect_film_eV": 0.06, "shift_with_the_hole_eV": {"r²SCAN": -0.49, "LAK": -0.53, "HSE06": -0.54}}], "other_atoms_within_4_Å": {"columns": "the atom (and its neighbours), its distance from the defect in Å, its initial-state shift in r²SCAN, and the change in that from the perfect film, in eV", "rows": ["In 26 (5 O and 1 H, was 6 O) 2.11 0.30 0.39", "O 80 (In2GaZn) 2.63 0.55 -0.08", "O 89 (In3Zn) 2.68 -0.29 -0.14", "O 141 (In2Zn2) 2.79 -0.46 -0.06", "O 154 (InGaZn2) 2.81 0.38 -0.07", "O 153 (InGa2) 2.89 0.44 -0.09", "O 104 (InZn3) 2.97 -0.06 -0.17", "O 137 (InZn3) 3.05 -0.15 0.12", "O 143 (In2Zn2) 3.08 -0.31 -0.12", "O 77 (In3Zn) 3.10 -0.29 -0.21", "Zn 60 (4 O) 3.21 -0.07 0.03", "Ga 40 (4 O) 3.25 0.34 0.03", "O 90 (InGaZn) 3.28 -0.19 -0.20", "O 147 (In4) 3.46 -0.34 -0.11", "O 112 (In2Zn2) 3.49 -0.42 -0.10", "In 31 (6 O) 3.55 -0.07 0.07", "Zn 58 (4 O) 3.58 0.17 0.14", "Zn 55 (4 O) 3.68 -0.12 -0.08", "In 10 (6 O) 3.81 -0.14 -0.11", "Zn 50 (3 O) 3.88 1.01 0.05", "O 133 (In3) 3.98 -0.90 -0.09"]}, "initial-state_shifts_in_r²SCAN_of_the_cell's_95_O": {"mean_change_from_the_perfect_film_of_the_14_within_4_Å_eV": -0.12, "greatest_eV": {"here": 1.23, "at_the_same_sites_in_the_perfect_film": 1.18}, "number_over_+0.8_eV": {"here": 2, "at_the_same_sites_in_the_perfect_film": 2}}, "rough_addition_to_the_shifts_beside_the_defect_if_it_were_alone,_with_no_background_or_free_carriers,_as_a_point_charge_in_the_film's_calculated_static_permittivity_eV": -0.18, "mean_seconds_for_one_hole_on_16_vCPUs,_with_the_last_two_starting_from_r²SCAN's_orbitals": {"the start in PBEsol": 255, "r²SCAN": 451, "LAK": 594, "HSE06": 2493}, "run_times": ["r²SCAN ground state, with core levels and field gradients, in VASP, 2 runs (168 atoms): 604 to 720 s each on 16 vCPUs (AMD EPYC, Intel Xeon).", "single points with a core hole in r²SCAN, then LAK, then HSE06, in VASP, 4 runs (168 atoms): 2,261 to 4,778 s each on 16 vCPUs (AMD EPYC, Intel Xeon).", "LAK ground state, with core levels and field gradients, in VASP (168 atoms): 693 s on 16 vCPUs (Intel Xeon).", "HSE06 ground state, with core levels and field gradients, in VASP (168 atoms): 2,746 s on 16 vCPUs (Intel Xeon)."]}